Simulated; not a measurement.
{"formula": "La2Cu2Ge3", "space_group": "Cmcm", "property": "relaxed structure and formation energy", "method": {"name": "r²SCAN", "program": "dft", "known_error": "On alloys and other crystals with few anions or none in our tests, it missed measured formation enthalpies by 0.05 eV per atom and volumes by 1.5% on average. Its competing phases and elements may have used any of our builds. Put on one zero, their energies agreed within 0.13 meV per atom in nine of ten, but about one magnetic run in fifty ended in another state."}, "notes": ["A learned potential took the relaxation's first steps, and DFT finished it. No distortion of lower symmetry was looked for, except any that an order of spins or orbitals brings, so the crystal may be unstable against one.", "The hull is built from a list of measured and predicted phases of these elements, in the same method. Most of those were relaxed by a learned potential and then loosely by DFT, which in a few left the potential's cell as it was.", "In our tests the cohesive energies of 22 transition metals missed by 0.4 eV per atom on average, and a compound carries its elements' errors in proportion.", "The states at the Fermi level are averaged over about 0.1 eV.", "A label such as La1 counts that element's sites, in the structure's order.", "The formation energy is relative to double hcp La, fcc Cu and diamond Ge.", "Our list of phases has no other structure of this formula, so none was compared."], "structure": {"cell": {"a": 4.485, "b": 18.624, "c": 6.861}, "sites": [["La", "4c", 0, 0.0517, 0.25], ["La", "4c", 0, 0.8373, 0.25], ["Cu", "8f", 0, 0.3143, 0.5694], ["Ge", "4c", 0, 0.2221, 0.25], ["Ge", "8f", 0, 0.4375, 0.0676]], "relaxed_in": "r²SCAN", "before_relaxation": {"source": "a calculated one from the Alexandria database", "space_group": "Cmcm", "cell": {"a": 4.493, "b": 18.701, "c": 6.903}, "sites": [["La", "4c", 0, 0.0515, 0.25], ["La", "4c", 0, 0.8385, 0.25], ["Cu", "8f", 0, 0.3129, 0.5672], ["Ge", "4c", 0, 0.2223, 0.25], ["Ge", "8f", 0, 0.437, 0.0661]]}}, "values": {"formation_energy_eV_per_atom": -0.681, "energy_above_hull_meV_per_atom": 59, "cohesive_energy_eV_per_atom": 4.58, "band_gap_eV": 0.0, "states_at_fermi_level_per_eV_per_atom": 0.2, "unenhanced_sommerfeld_coefficient_mJ_per_K2_per_mol_of_atoms": 0.46, "density_g_per_cm3": 7.22, "volume_Å3_per_atom": 20.47, "magnetic_order": "none", "dimensions_of_bonding": 3, "is_polar": false, "nearest_neighbours_Å": {"Cu–Cu": 2.48, "Cu–Ge": 2.48, "La–Cu": 3.08, "La–Ge": 3.1}, "neighbours": {"La1": "9 Ge (4 at 3.13, 1 at 3.17 and 4 at 3.33 Å), 4 Cu at 3.58 Å and 5 La (2 at 3.93, 1 at 3.99 and 2 at 4.00 Å)", "La2": "6 Cu (2 at 3.08 and 4 at 3.16 Å), 8 Ge (2 at 3.10, 4 at 3.17 and 2 at 3.60 Å) and 3 La (1 at 3.99 and 2 at 4.00 Å)", "Cu": "1 Cu at 2.48 Å, 4 Ge (1 at 2.48, 2 at 2.65 and 1 at 2.78 Å) and 5 La (1 at 3.08, 2 at 3.16 and 2 at 3.58 Å) [2 more Cu at 3.42 Å]", "Ge1": "6 Cu (4 at 2.65 and 2 at 2.78 Å) and 5 La (2 at 3.10, 1 at 3.17 and 2 at 3.60 Å)", "Ge2": "1 Cu at 2.48 Å, 2 Ge at 2.50 and 2.51 Å and 6 La (2 at 3.13, 2 at 3.17 and 2 at 3.33 Å)"}, "lowest_mixture_of_other_formulas": [{"formula": "La3Cu2Ge4", "space_group": "C2/m", "share_of_atoms": 0.643, "formation_energy_eV_per_atom": -0.818, "structure_is_from": "Alexandria"}, {"formula": "LaCu2Ge2", "space_group": "I4/mmm", "share_of_atoms": 0.357, "formation_energy_eV_per_atom": -0.601, "structure_is_from": "the Materials Project"}], "energy_above_that_mixture_meV_per_atom": 59}, "notes_on_the_results": {"notes": ["The relaxed crystal is itself among the listed phases, one from Alexandria.", "No lower state came from starting with parallel or opposed spins.", "It has no gap, as the valence and conduction bands overlap, by at least 0.57 eV."]}, "run_times": {"relaxation_and_ground_state": ["The learned potential PET-MAD, first guess at the structure, which DFT may not use (14 atoms): 11 s on 4 vCPUs (AMD EPYC).", "r²SCAN single point, 11 runs: from 9 s (14 atoms, 120 k-points, light settings) to 2.6 min (28 atoms, 60 k-points, spin-polarised, light settings) on 4 vCPUs, summing to 10 min.", "r²SCAN single point (28 atoms, 60 k-points, spin-polarised, light settings): 4 s on one H100 GPU.", "r²SCAN relaxation (14 atoms, 162 k-points, 6 steps): 50 s on 4 vCPUs (Intel Xeon 6975P-C).", "r²SCAN single point with band energies, 4 runs (14 atoms, 162 k-points): from 20 s (bands at 22 k-points) to 1.8 min (bands at 494 k-points) on 4 vCPUs, summing to 3.9 min.", "Together these used 61 vCPU-minutes and 4 s of an H100."]}}